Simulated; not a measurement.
{"formula": "SrGeTeO6", "space_group": "P312", "property": "point defect", "of": {"defect": "La on Sr's site"}, "method": {"name": "HSE06 supercell at one k-point, with the atoms held where r²SCAN left them after a search in PBEsol, and corrected for its size", "program": "VASP 6.6.1, with our DFT code for the band gap and the permittivities, and pydefect 0.10.1 for the correction", "known_error": "Twenty donors' levels were 0.13 eV from measured ones on average, but the eight deeper than 0.1 eV were 0.3 off and the worst 1.2."}, "notes": ["Charges from +1 to −1 were calculated, in a supercell of 72 atoms whose images lie 10.2 Å apart. There, at one mean-value k-point, away from Γ, VASP relaxed ten defect structures with PBEsol, and then, with r²SCAN, the best at each charge that the defect held. A relaxation stops, often at its first step in the second functional, once it is predicted to gain under 4 meV more in the first or 8 meV in the second, and that gain is counted. One that runs out of steps may have up to 50 meV left. The size correction (after Kumagai and Oba) uses a static permittivity of 6.9 to 10.1 by axis.", "Where La has a partly filled d or f shell, its levels are less sure, since its structures and spins come from semilocal functionals, and a hybrid too can misplace such a shell.", "This La has its usual valence at a charge of +1, so at −1 the last electrons may be trapped on the host's atoms beside it. Only the nearest neighbours are listed, so longer bonds may be left out.", "The remaining notes are on the crystal's structure and ground state.", "The gap in r²SCAN is typically 20 to 30% too narrow, by our tests."], "caution": "Some of these results are doubtful; see the notes after them.", "values": {"host_band_gap_eV": 5.13, "stable_charges": null, "transition_levels": [{"charges": "+1/-1", "above_valence_band_eV": null, "below_conduction_band_eV": null}]}, "structure": {"cell": {"a": 5.079, "c": 5.442}, "sites": [["Sr", "1a", 0, 0, 0], ["Ge", "1d", "1/3", "2/3", 0.5], ["Te", "1f", "2/3", "1/3", 0.5], ["O", "6l", 0.004, 0.3823, 0.6977]], "relaxed_in": "r²SCAN", "starting_structure": "a measured one from the Crystallography Open Database"}, "ground_state": {"method": "r²SCAN", "program": "our DFT code", "energy_above_hull_meV_per_atom": 0, "magnetic_order": "none"}, "notes_on_the_results": {"notes": ["VASP then ran HSE06 on three of the defect's structures and on the perfect cell, with the atoms held. Those are the states that were stable in r²SCAN or might become so, with any other spin that lay lowest in PBEsol but that neither of the two could hold, and the hybrid hasn't tested any other charge. The valence-band top is the perfect cell's highest level, moved by r²SCAN's step from its k-point to the true top, and the gap of 5.1 eV is HSE06's by our DFT code. These values leave out spin–orbit coupling, which hardly changes the ground state's gap.", "As the Fermi level rises through the gap, the defect's charge seems to go from +1 to −1. (+1/−1) isn't settled: at a charge of 0, the study in r²SCAN, with self-interaction taken out, traps its electron, and the hybrid binds it less than that study does, and by under 0.6 eV if at all, on a structure from that study. Whatever that state's energy, the charges +1 and −1 cross 4.69 eV above the valence-band top and 0.44 eV below the conduction-band bottom, so the donor level is at least that deep. The charge of −1 may not be stable at all, since the state at a charge of 0 may lie lower.", "Counting from the valence-band top, the study from r²SCAN's energies, in the same gap, has (+1/0) at 4.27 eV. That study's energy at a charge of 0 isn't plain r²SCAN's, whose self-interaction tends to spread a carrier. The trapped electron's energy is taken from its orbital, as calculated in the same structure without that carrier. Not all of that study's levels are settled.", "At a charge of +1, it has 6 O at 2.49 Å, where Sr had 6 O at 2.54 Å. At a charge of −1, it has 6 O at 2.16 to 2.59 Å, where Sr had 6 O at 2.54 Å.", "With self-interaction taken out, the study in r²SCAN traps an electron 0.86 eV from the conduction-band bottom, at a charge of 0. Methods can differ by half an eV or more on such a carrier, even on one structure.", "These further numbers aren't settled. A state at a charge of 0 isn't counted, since a carrier is bound less than in r²SCAN with its self-interaction taken out. If it is counted, then by HSE06's own states, at +1, 0 and −1, the metastable (+1/0) lies 0.21 eV below the conduction-band bottom.", "No starting structure put a second electron into the first one's distortion, so a state with two may lie lower than any here, which would deepen its level or add one.", "HSE06 often makes so wide a gap too narrow, by a few tenths of an eV or, in the widest, by over 2 eV, so levels may lie further from one edge or both than is given, and one just inside the true gap may be missed."]}, "run_times": {"this_property": ["Our DFT code, r²SCAN single point (9 atoms, 81 k-points): 11 s on 4 vCPUs (AMD EPYC).", "Our DFT code, HSE06 single point with band energies (9 atoms, 4×4×4 k-mesh, bands at 1 k-point): 19 s on 16 vCPUs (AMD EPYC).", "Our DFT code, r²SCAN single point with band energies (9 atoms, 6×6×6 k-mesh, bands at 4 k-points): 11 s on 4 vCPUs (AMD EPYC).", "Our DFT code, r²SCAN DFPT Γ-point phonons, permittivity and Born charges with their ground state (9 atoms, 81 k-points, further k-points of its own for the field's response): 14 s on 16 vCPUs (AMD EPYC).", "pydefect, finite-size charge corrections, 15 runs: 2 to 3 s each on 4 vCPUs, summing to 34 s.", "Its runs, timed or not, include those on the perfect crystal, and the semilocal search for the defect's structures."]}}